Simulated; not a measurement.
{"formula": "Mg(OH)2", "space_group": "P-3m1", "property": "the elastic constants, and the bulk, shear and Young's moduli", "method": {"name": "small strains, starting from the crystal as relaxed in BEEF-vdW", "program": "VASP 6.6.1", "run_in": "BEEF-vdW", "as_run": ["VASP strained the relaxed crystal, in BEEF-vdW."], "by_quantity": ["bulk modulus: BEEF-vdW, Hill's mean"], "in_general": "The cell is strained slightly along each independent direction, its atoms are relaxed, and the elastic constants are read from the stresses, in the ground state's own method and magnetic order. The moduli are Hill's means for a dense polycrystal at 0 K. They say how a perfect crystal gives at first, and nothing of when it yields or breaks. Our DFT code, VASP or ABINIT gives the forces and stresses, and our own scripts fit the constants to them. Outside our DFT code they also relax the atoms, and they correct VASP's stress for its cutoff."}, "notes": ["VASP strained the relaxed crystal, in BEEF-vdW."], "caution": "Some of these results are doubtful; see the notes after them.", "values": {"bulk_modulus_in_GPa": 31, "shear_modulus_in_GPa": 26, "Young's_modulus_in_GPa": 61}, "structure": {"cell": {"a": 3.209, "c": 5.157}, "sites": [["Mg", "1a", 0, 0, 0], ["O", "2d", "1/3", "2/3", 0.2023], ["H", "2d", "1/3", "2/3", 0.388]], "relaxed_in": "BEEF-vdW", "starting_structure": "a measured one from the Crystallography Open Database"}, "notes_on_the_results": {"notes": ["Elastic constants in GPa (atoms relaxed under strains of about 1%, x along a and y in the plane of a and b): C₁₁ = 137, C₁₂ = 37.7, C₁₃ = 5.3, C₃₃ = 21.3, C₄₄ = 13.9, C₁₄ = −0.6.", "A polycrystal, by Hill's mean: bulk modulus 31.1 GPa, shear modulus 25.8 GPa, Young's modulus 60.6 GPa, Poisson's ratio 0.18. The crystal is so anisotropic that the mean is only a rough guide, since Reuss's and Voigt's bounds put the bulk modulus between 18.7 and 43.6 GPa and the shear modulus between 19.6 and 32.0 GPa."]}, "run_times": {"this_calculation": ["The learned potential PET-OMat, finite-difference Hessian to precondition DFT's relaxation, 5 runs (5 atoms): 8 to 9 s each on 4 vCPUs (AMD EPYC), summing to 44 s.", "VASP, BEEF-vdW relaxation in a fixed cell for the elastic constants, 5 runs (5 atoms, 450 k-points): from 17 s (1 step) to 98 s (5 steps) on 16 vCPUs (AMD EPYC), summing to 5.2 min.", "Together these used 86 vCPU-minutes."]}}